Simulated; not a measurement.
{"material": "amorphous SiO₂/largely crystalline HfO₂ with an oxide layer of 75% Sn and 25% Ge", "family": "dipole layers between amorphous silica and largely crystalline hafnia", "design": {"dopant": "Sn", "codopant": "Ge", "share": 25}, "added_cations_1e14_per_cm2": {"Ge": 1.81, "Sn": 5.44}, "method": "Learned potentials made this structure. NEP89 quenched the two films, and PET-MAD relaxed them, and then, with every mass set to 25 u, melted the middle of the stack at 5000 K, held it at 3200 K for 4.5 ps, cooled it to 1400 K in 9 ps and then to 100 K, and relaxed it. r²SCAN at 500 eV (PAW, Γ point, dipole correction) then relaxed it for up to 12 steps, towards 0.12 eV/Å. Atoms tagged 0 stayed where the potentials put them, and those tagged 2 moved as one body. The undoped stacks' and crystalline oxides' values were calculated beforehand in the DFT code, with the same PAW files. A threshold shift is the vacuum step of a blank, which is the same stack with a layer of HfO₂, less this stack's.", "check_against_measurements": "This method missed its check: for six elements, differences between mean shifts were 0.32 V off, where 0.25 was allowed and predicting no change gives 0.44. That supports a large change's direction, and not its size. The other quantities are unchecked. No measured shift was compared for Ge. No measured shift was compared for Sn.", "limits": "There is no silicon channel, gate metal or fixed charge, and the layer was put at the interface by hand. The potentials have no explicit long-range electrostatics. PET-MAD's energies favour large dipoles more than r²SCAN's do, so it probably exaggerates differences between layers. The slab's free faces can set its gap. The melt's height is fixed by an assumed volume for each oxide, which the added thickness mostly repeats.", "note": "This is one small glass. Its step scatters from glass to glass by 0.6 to 1.2 V, depending on the layer, so only the mean of many is a prediction. A state's shares are as the DFT code divides it among the atoms, and another division would give other shares.", "zero_of_the_shifts": "The blank only adds HfO₂ to HfO₂, which should shift nothing, yet its vacuum step lies 0.26 ± 0.05 V from that of the stack with no layer, for an unknown cause. So the zero of these shifts is unsure by about that much, and those from the blank were mostly more negative than the measured ones.", "threshold_shift_of_all_cells_V": {"mean": 0.03, "standard_error": 0.074, "cells": 123, "mean_from_the_stack_with_no_layer": 0.295}, "r2SCAN": {"vacuum_step_hafnia_less_silica_eV": -1.333, "slab_gap_eV": 2.868, "highest_filled_state_shares": {"Si": 0.0, "O": 0.96, "Hf": 0.02, "Ge": 0.0, "Sn": 0.01}, "lowest_empty_state_shares": {"Si": 0.07, "O": 0.56, "Hf": 0.01, "Ge": 0.01, "Sn": 0.35}, "threshold_shift_V": -0.36, "largest_force_left_eV_per_angstrom": 0.115, "dopants": {"Ge": {"effective_coordination_number": 3.98, "oxygen_bond_angstrom": 1.752, "share_of_its_oxygens_on_Si": 0.25, "share_of_its_oxygens_on_Hf": 0.38}, "Sn": {"effective_coordination_number": 5.27, "oxygen_bond_angstrom": 2.053, "share_of_its_oxygens_on_Si": 0.35, "share_of_its_oxygens_on_Hf": 0.58}}, "Si_O_Si_bridges": 37, "oxygens_on_one_Si": 21, "O_O_bonds": 0}, "structure_from_the_learned_potentials": {"cell_angstrom": [10.5, 10.5, 29.0], "elements": "Si O O O O O Si O O O O O Si Si O Si O O O Si O O O Si O Si Si Si O O Si Si O Si Si Si O O O Si Si O Si O O Si O O O O O Si O Si O O O O Si O Si O Si O O O O O O O O O O O O O O O Hf Hf O O O O O Hf Hf Hf Hf O O O O O O O Hf O Hf Hf O Hf O Hf Hf O O O O O Hf O O O O O O Hf O O O Hf O O Hf Hf O Hf O O Hf O Hf Hf O Hf O O O O O O Hf Hf O O O O Ge O O O Sn O O Sn O Sn Sn O Sn O O Sn O O Ge O", "tags": "110111110011111110000100100001110110001000001000001010101010001011100111111222121221212111212211212222212221112112122112121111122212212211122211111111111111111111111111", "positions_angstrom": [[3.282, 7.684, 11.863], [3.212, 7.163, 10.322], [5.498, 1.942, 7.646], [6.553, 4.477, 11.189], [3.171, 6.327, 12.764], [5.302, 6.049, 9.516], [3.658, 5.906, 9.398], [4.561, 3.665, 18.68], [8.62, 5.064, 6.547], [3.021, 6.167, 7.853], [0.519, 0.08, 11.87], [8.988, 5.284, 12.547], [7.33, 8.687, 10.568], [5.508, 1.326, 15.454], [7.324, 7.024, 11.174], [7.752, 1.829, 17.654], [5.163, 7.512, 14.839], [2.45, 4.68, 5.644], [6.457, 4.384, 7.876], [3.416, 8.642, 6.108], [3.221, 0.674, 7.286], [7.992, 5.734, 9.208], [1.993, 8.897, 6.904], [6.089, 3.212, 6.824], [5.864, 5.231, 16.435], [8.752, 9.887, 7.169], [2.376, 6.126, 6.338], [6.188, 8.374, 7.659], [5.011, 3.895, 5.821], [3.832, 1.842, 9.779], [3.375, 3.009, 10.864], [2.862, 0.219, 16.218], [9.232, 0.253, 5.869], [8.522, 6.795, 12.525], [0.475, 1.756, 11.529], [0.744, 7.982, 7.43], [3.233, 3.182, 7.639], [9.786, 8.64, 7.341], [0.904, 7.904, 9.086], [7.53, 5.58, 7.663], [8.826, 3.444, 6.448], [0.48, 1.343, 7.487], [0.002, 1.269, 5.927], [3.533, 9.895, 5.077], [4.525, 3.102, 12.015], [3.462, 3.5, 6.04], [7.404, 2.807, 5.977], [4.726, 8.61, 7.041], [8.807, 0.345, 8.488], [3.287, 2.171, 5.133], [8.818, 8.879, 10.016], [3.953, 1.818, 8.188], [1.843, 8.521, 11.995], [2.821, 0.724, 5.68], [4.468, 0.375, 16.283], [9.991, 2.781, 5.52], [2.017, 8.06, 14.819], [9.069, 2.975, 7.99], [6.723, 5.726, 10.238], [6.768, 6.92, 7.241], [9.789, 1.638, 8.547], [0.836, 6.633, 6.5], [5.892, 3.835, 12.557], [7.237, 9.408, 6.995], [4.524, 8.548, 12.375], [10.388, 1.802, 10.009], [1.977, 2.445, 11.467], [3.229, 7.18, 5.427], [1.272, 0.677, 5.166], [9.767, 7.796, 12.289], [5.844, 0.446, 14.134], [6.297, 8.63, 9.294], [8.479, 5.209, 20.312], [2.361, 3.95, 17.423], [9.021, 1.808, 20.306], [9.97, 5.359, 23.873], [1.913, 5.365, 23.913], [7.481, 3.617, 22.105], [0.581, 2.821, 16.929], [0.765, 0.109, 23.493], [0.837, 9.862, 19.563], [10.008, 3.608, 21.916], [1.914, 8.858, 23.913], [2.614, 9.402, 17.177], [4.715, 5.371, 23.854], [6.121, 0.014, 20.039], [3.346, 8.863, 22.378], [9.689, 3.631, 19.709], [8.942, 3.702, 13.807], [2.992, 8.464, 20.161], [4.716, 1.87, 23.856], [0.859, 5.012, 20.071], [10.007, 7.111, 21.917], [4.756, 7.115, 21.896], [0.841, 2.613, 19.12], [6.154, 1.915, 20.539], [8.598, 5.366, 22.401], [4.24, 7.023, 17.781], [8.598, 1.866, 22.4], [0.766, 7.111, 23.495], [7.483, 7.118, 22.105], [6.006, 0.119, 23.488], [4.715, 8.868, 23.852], [9.502, 10.476, 19.261], [0.767, 3.61, 23.495], [2.227, 0.111, 22.095], [4.755, 3.614, 21.9], [7.864, 6.75, 17.673], [8.464, 9.054, 20.282], [3.211, 5.637, 20.228], [6.008, 3.618, 23.488], [6.087, 5.813, 19.879], [2.11, 1.263, 17.265], [7.155, 5.368, 23.917], [3.038, 1.882, 20.239], [2.23, 3.614, 22.098], [9.97, 8.867, 23.872], [1.212, 6.971, 20.014], [3.299, 5.603, 15.48], [1.917, 1.86, 23.912], [6.129, 8.4, 19.832], [6.008, 7.118, 23.485], [9.874, 7.174, 19.258], [7.48, 7.258, 13.663], [2.764, 7.462, 16.57], [7.144, 6.474, 15.701], [9.616, 7.357, 15.705], [3.347, 1.863, 22.381], [7.158, 1.87, 23.923], [7.479, 0.12, 22.106], [2.513, 3.719, 19.483], [7.155, 8.87, 23.918], [3.346, 5.366, 22.38], [2.586, 0.176, 19.119], [2.227, 7.114, 22.093], [8.597, 8.869, 22.399], [1.402, 6.827, 17.869], [4.519, 10.436, 19.03], [10.377, 3.138, 15.195], [4.754, 0.116, 21.899], [9.975, 1.86, 23.869], [10.006, 0.107, 21.914], [7.763, 7.105, 19.651], [6.154, 3.734, 19.885], [7.318, 8.866, 15.55], [9.392, 1.715, 17.566], [4.656, 2.727, 15.353], [10.029, 4.447, 17.747], [4.259, 6.157, 14.103], [8.337, 5.029, 15.217], [10.036, 2.519, 12.541], [2.229, 0.347, 14.741], [1.14, 9.487, 13.769], [3.247, 4.47, 10.084], [7.536, 3.234, 18.496], [4.272, 4.171, 16.676], [9.467, 9.494, 17.481], [6.143, 9.022, 13.668], [0.152, 8.722, 10.745], [6.885, 1.71, 16.299], [9.91, 6.389, 17.392], [7.08, 3.051, 13.292], [9.884, 9.916, 14.564], [4.564, 7.154, 19.698], [7.408, 0.503, 18.552], [7.009, 9.502, 11.892], [9.053, 9.068, 15.851], [5.491, 5.068, 13.55]]}, "structure_after_r2SCAN": {"cell_angstrom": [10.5, 10.5, 29.0], "elements": "Si O O O O O Si O O O O O Si Si O Si O O O Si O O O Si O Si Si Si O O Si Si O Si Si Si O O O Si Si O Si O O Si O O O O O Si O Si O O O O Si O Si O Si O O O O O O O O O O O O O O O Hf Hf O O O O O Hf Hf Hf Hf O O O O O O O Hf O Hf Hf O Hf O Hf Hf O O O O O Hf O O O O O O Hf O O O Hf O O Hf Hf O Hf O O Hf O Hf Hf O Hf O O O O O O Hf Hf O O O O Ge O O O Sn O O Sn O Sn Sn O Sn O O Sn O O Ge O", "tags": "110111110011111110000100100001110110001000001000001010101010001011100111111222121221212111212211212222212221112112122112121111122212212211122211111111111111111111111111", "positions_angstrom": [[3.022, 7.559, 11.773], [3.096, 7.108, 10.228], [5.498, 1.942, 7.646], [6.51, 4.386, 11.156], [2.915, 6.136, 12.564], [5.234, 5.967, 9.531], [3.592, 5.831, 9.387], [3.93, 3.204, 18.498], [8.62, 5.064, 6.547], [3.021, 6.167, 7.853], [0.267, -0.007, 11.778], [8.894, 5.306, 12.584], [7.179, 8.63, 10.571], [4.872, 1.074, 15.291], [7.234, 6.968, 11.145], [7.13, 1.397, 17.453], [4.712, 7.237, 14.718], [2.45, 4.68, 5.644], [6.457, 4.384, 7.876], [3.416, 8.642, 6.108], [3.221, 0.674, 7.286], [7.959, 5.707, 9.218], [1.993, 8.897, 6.904], [6.089, 3.212, 6.824], [5.349, 4.82, 16.133], [8.752, 9.887, 7.169], [2.376, 6.126, 6.338], [6.188, 8.374, 7.659], [5.011, 3.895, 5.821], [3.76, 1.793, 9.766], [3.251, 2.934, 10.846], [2.332, -0.252, 16.05], [9.232, 0.253, 5.869], [8.334, 6.784, 12.559], [0.373, 1.67, 11.514], [0.744, 7.982, 7.43], [3.233, 3.182, 7.639], [9.786, 8.64, 7.341], [0.838, 7.88, 9.078], [7.53, 5.58, 7.663], [8.826, 3.444, 6.448], [0.48, 1.343, 7.487], [0.002, 1.269, 5.927], [3.533, 9.895, 5.077], [4.412, 3.025, 11.974], [3.462, 3.5, 6.04], [7.404, 2.807, 5.977], [4.726, 8.61, 7.041], [8.807, 0.345, 8.488], [3.287, 2.171, 5.133], [8.658, 8.825, 9.98], [3.953, 1.818, 8.188], [1.574, 8.357, 11.907], [2.821, 0.724, 5.68], [3.91, 0.034, 16.105], [9.991, 2.781, 5.52], [1.349, 7.522, 14.593], [9.069, 2.975, 7.99], [6.664, 5.653, 10.22], [6.768, 6.92, 7.241], [9.789, 1.638, 8.547], [0.836, 6.633, 6.5], [5.77, 3.745, 12.485], [7.237, 9.408, 6.995], [4.242, 8.431, 12.301], [10.405, 1.823, 9.975], [1.888, 2.339, 11.5], [3.229, 7.18, 5.427], [1.272, 0.677, 5.166], [9.552, 7.873, 12.335], [5.237, 0.29, 13.923], [6.183, 8.597, 9.284], [7.733, 4.702, 20.059], [1.74, 3.496, 17.244], [8.328, 1.338, 20.069], [9.217, 4.858, 23.606], [1.16, 4.864, 23.645], [6.728, 3.116, 21.837], [0.024, 2.324, 16.775], [0.012, -0.391, 23.226], [0.162, 9.271, 19.389], [9.254, 3.108, 21.648], [1.161, 8.358, 23.645], [2.123, 8.87, 16.944], [3.961, 4.87, 23.587], [5.434, -0.473, 19.759], [2.592, 8.363, 22.11], [9.001, 3.17, 19.442], [8.774, 3.615, 13.687], [2.318, 7.968, 19.862], [3.963, 1.37, 23.588], [0.149, 4.526, 19.859], [9.254, 6.61, 21.649], [4.002, 6.615, 21.628], [0.181, 2.133, 18.921], [5.47, 1.41, 20.334], [7.845, 4.866, 22.133], [3.468, 6.18, 17.54], [7.844, 1.366, 22.132], [0.012, 6.611, 23.227], [6.73, 6.618, 21.837], [5.252, -0.382, 23.22], [3.961, 8.368, 23.584], [8.846, 10.004, 19.165], [0.013, 3.11, 23.227], [1.474, -0.39, 21.827], [4.001, 3.113, 21.632], [7.147, 6.442, 17.375], [7.742, 8.54, 20.033], [2.499, 5.135, 19.993], [5.254, 3.117, 23.22], [5.392, 5.326, 19.631], [1.47, 0.704, 17.099], [6.401, 4.868, 23.65], [2.342, 1.356, 20.0], [1.476, 3.113, 21.83], [9.217, 8.366, 23.604], [0.433, 6.465, 19.704], [2.772, 5.214, 15.182], [1.163, 1.36, 23.645], [5.398, 7.896, 19.516], [5.254, 6.618, 23.217], [9.126, 6.598, 18.906], [7.155, 7.123, 13.585], [2.042, 6.948, 16.34], [6.526, 6.17, 15.46], [9.134, 7.201, 15.538], [2.593, 1.363, 22.113], [6.404, 1.369, 23.655], [6.726, -0.38, 21.838], [1.86, 3.22, 19.288], [6.401, 8.369, 23.651], [2.592, 4.865, 22.112], [1.918, -0.393, 18.945], [1.473, 6.613, 21.826], [7.844, 8.369, 22.131], [0.658, 6.309, 17.575], [3.846, 9.978, 18.756], [10.067, 2.925, 15.036], [4.0, -0.384, 21.632], [9.221, 1.36, 23.601], [9.252, -0.394, 21.646], [7.06, 6.616, 19.37], [5.526, 3.243, 19.708], [6.756, 8.743, 15.42], [8.754, 1.324, 17.306], [4.016, 2.458, 15.246], [9.398, 3.947, 17.544], [3.87, 5.865, 13.969], [8.086, 4.878, 15.257], [9.869, 2.475, 12.431], [1.749, -0.175, 14.559], [0.514, 9.038, 13.68], [3.138, 4.398, 10.065], [6.903, 2.787, 18.316], [3.674, 3.926, 16.576], [8.866, 9.173, 17.376], [5.746, 8.899, 13.583], [-0.007, 8.734, 10.647], [6.259, 1.388, 16.114], [9.158, 5.823, 16.957], [6.921, 2.952, 13.257], [9.392, 9.774, 14.548], [3.854, 6.617, 19.433], [6.76, 0.062, 18.329], [6.795, 9.398, 11.898], [8.497, 8.844, 15.737], [5.313, 4.995, 13.445]]}, "run_times": ["melt and quench of 2 cells with the learned potential PET-MAD, 64 runs (168 atoms): 3,478 to 8,667 s each on 4 vCPUs (AMD EPYC).", "r²SCAN relaxation, 128 runs (168 atoms): 98 to 833 s each on 16 vCPUs (AMD EPYC, Intel Xeon).", "HSE06 single point, 4 runs (168 atoms): 520 to 907 s each on 16 vCPUs (AMD EPYC, Intel Xeon)."]}